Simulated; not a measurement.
{"formula": "SrMgAsF", "space_group": "P4/nmm", "property": "dielectric response", "method": {"name": "r²SCAN perturbation theory, at 0 K", "program": "dft", "known_error": "In our tests against measurements, in r²SCAN, electronic permittivities of main-group and closed-shell compounds were typically 4% too high (65 crystals), and static ones under 20 were 4% off (85, mostly measured at room temperature)."}, "notes": ["The indices and the reflectance, at normal incidence, hold well below the gap and above the vibrations, and the polarisability is by Clausius and Mossotti's relation. A single permittivity is a mean over directions, and the single index and the reflectance follow from the mean electronic permittivity. The principal indices are listed lowest first, and the birefringence is their spread.", "Tensors have x along a and y in the plane of a and b, and a Born tensor is that of the atom at its site's listed position, with a row for each direction of the field.", "The listed frequencies are harmonic, at Γ and transverse, with each degenerate set given once. Stability away from Γ wasn't calculated.", "The remaining notes are on the crystal's structure and ground state.", "The gap in r²SCAN is typically 20 to 30% too narrow, by our tests."], "caution": "Some of these results are doubtful; see the notes after them.", "values": {"static_permittivity": 14.1, "electronic_permittivity": 5.51, "ionic_permittivity": 8.58, "refractive_index": 2.35, "principal_refractive_indices": [2.095, 2.465, 2.465], "birefringence": 0.37, "reflectance_below_the_gap": 0.162, "electronic_polarisability_Å3_per_formula_unit": 11.9, "static_permittivity_tensor": [[14.7, 0, 0], [0, 14.7, 0], [0, 0, 12.8]], "electronic_permittivity_tensor": [[6.08, 0, 0], [0, 6.08, 0], [0, 0, 4.39]], "born_charges_e": [{"site": "Sr", "mean": 2.88, "tensor": [[2.66, 0, 0], [0, 2.66, 0], [0, 0, 3.31]]}, {"site": "Mg", "mean": 1.3, "tensor": [[1.67, 0, 0], [0, 1.67, 0], [0, 0, 0.56]]}, {"site": "As", "mean": -2.47, "tensor": [[-2.92, 0, 0], [0, -2.92, 0], [0, 0, -1.56]]}, {"site": "F", "mean": -1.71, "tensor": [[-1.41, 0, 0], [0, -1.41, 0], [0, 0, -2.31]]}], "infrared_active_frequencies_cm-1": [67, 99, 222, 239, 254, 338], "permittivity_that_each_adds": [2.9, 1.7, 1.66, 1.21, 1.11, 0.01], "other_optical_frequencies_cm-1": [107, 139, 148, 180, 216, 222, 272, 322], "highest_polar_longitudinal_frequency_cm-1": 351}, "structure": {"origin_choice": 2, "cell": {"a": 4.261, "c": 9.153}, "sites": [["Sr", "2c", 0.25, 0.25, 0.3567], ["Mg", "2a", 0.75, 0.25, 0], ["As", "2c", 0.25, 0.25, 0.8263], ["F", "2b", 0.75, 0.25, 0.5]], "relaxed_in": "r²SCAN", "starting_structure": "a calculated one, made by putting other elements into a structure from the Materials Project or the Crystallography Open Database and relaxing it with the learned potential PET-OMat"}, "ground_state": {"method": "r²SCAN", "program": "dft", "energy_above_hull_meV_per_atom": 19, "magnetic_order": "none"}, "notes_on_the_results": {"notes": ["The k-mesh may be coarse for the vibrations. It wasn't refined further, since a small error in their forces would change the static permittivity by under 4%.", "Of the 8.58 that the ions add to the mean permittivity, 2.90 comes from the vibration at 67 cm⁻¹ (kinetic energy 41% Sr, 38% As and 14% Mg), 1.70 from that at 99 cm⁻¹ (49% Sr and 45% As) and 1.66 from that at 222 cm⁻¹ (83% F and 16% Sr). The polar vibrations' mean frequency, weighted by what each adds and taken over inverse squares, is 98 cm⁻¹.", "The lowest optical vibration's kinetic energy is 41% Sr, 38% As and 14% Mg, and the highest one's 67% Mg, 18% As and 11% F.", "The structure's symmetry forbids piezoelectricity."]}, "run_times": {"this_property": ["r²SCAN DFPT Γ-point phonons, permittivity and Born charges with their ground state (8 atoms, 100 k-points, 324-point k-mesh for the density and further k-points of its own for the field's response): 34 s on 16 vCPUs (AMD EPYC)."]}}